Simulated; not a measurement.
{"formula": "Nb3Sb(PO4)6", "space_group": "R3", "property": "Raman spectrum", "method": {"name": "harmonic modes at Γ, from force constants, Born charges and Raman tensors by perturbation theory in r²SCAN, with Placzek's formula for a powder's areas at 532 nm and 300 K, off resonance", "program": "The DFT code, with our own scripts for the modes, their symmetries and their areas", "known_error": "In our tests on 40 insulators, half of 110 measured Raman lines were met within 1.4%, and nine in ten within 7%; the line of largest area was the one that is measured strongest in 8 of 10 crystals (whose spectra we took from memory), and no efficiency was set against a measured one."}, "notes": ["Strongest means of largest area. Widths aren't calculated, and a narrow line may stand taller.", "Only a few kinds of bond are examined in naming a mode's motion, so it may also stretch others.", "Polar modes are given at their transverse frequencies, with only the Raman area that is scattered within about 15 cm⁻¹ of those. Their longitudinal and oblique waves scatter at other frequencies, and are left out of the lines, the total and the shares.", "Stability away from Γ wasn't calculated.", "The values leave out spin–orbit coupling.", "The remaining notes are on the crystal's structure and ground state.", "The gap in r²SCAN is typically 20 to 30% too narrow, by our tests."], "caution": "Some of these results are doubtful; see the notes after them.", "structure": {"cell": {"a": 8.743, "c": 22.339}, "sites": [["Nb", "3a", 0, 0, 0], ["Nb", "3a", 0, 0, 0.2188], ["Nb", "3a", 0, 0, 0.4984], ["Sb", "3a", 0, 0, 0.7199], ["P", "9b", 0.0005, 0.2842, 0.608], ["P", "9b", 0.024, 0.7451, 0.1081], ["O", "9b", 0.0195, 0.1949, 0.5511], ["O", "9b", 0.0456, 0.851, 0.1655], ["O", "9b", 0.0772, 0.8702, 0.0534], ["O", "9b", 0.0866, 0.8262, 0.7698], ["O", "9b", 0.149, 0.4656, 0.9306], ["O", "9b", 0.1746, 0.4441, 0.3268], ["O", "9b", 0.1642, 0.6868, 0.1142], ["O", "9b", 0.1824, 0.4525, 0.6195]], "relaxed_in": "r²SCAN", "starting_structure": "a calculated one from the Alexandria database"}, "values": {"lines_allowed_by_symmetry": 66, "strongest_line_cm-1": 1234, "strongest_line_percent_of_area": 47, "strongest_line_efficiency_1e-9_per_cm_per_sr": 1500, "total_efficiency_1e-9_per_cm_per_sr": 3200, "lines": [{"frequency_cm-1": 71, "symmetry": "E", "area_percent_of_strongest": 1, "kinetic_energy_and_motion": "O 87%; turns PO₄ groups"}, {"frequency_cm-1": 79, "symmetry": "A", "area_percent_of_strongest": 9, "kinetic_energy_and_motion": "O 83%"}, {"frequency_cm-1": 87, "symmetry": "E", "area_percent_of_strongest": "<1", "kinetic_energy_and_motion": "O 75%"}, {"frequency_cm-1": 103, "symmetry": "A", "area_percent_of_strongest": 2, "kinetic_energy_and_motion": "Sb 49%, O 30%"}, {"frequency_cm-1": 107, "symmetry": "E", "area_percent_of_strongest": 4, "kinetic_energy_and_motion": "O 47%, Sb 37%"}, {"frequency_cm-1": 127, "symmetry": "E", "area_percent_of_strongest": 1, "kinetic_energy_and_motion": "O 60%, P 16%"}, {"frequency_cm-1": 128, "symmetry": "A", "area_percent_of_strongest": "<1", "kinetic_energy_and_motion": "O 43%, Nb 37%, P 20%"}, {"frequency_cm-1": 143, "symmetry": "E", "area_percent_of_strongest": "<1", "kinetic_energy_and_motion": "O 62%, Nb 21%, P 15%"}, {"frequency_cm-1": 145, "symmetry": "A", "area_percent_of_strongest": 3, "kinetic_energy_and_motion": "O 79%"}, {"frequency_cm-1": 150, "symmetry": "E", "area_percent_of_strongest": "<1", "kinetic_energy_and_motion": "O 66%"}, {"frequency_cm-1": 161, "symmetry": "A", "area_percent_of_strongest": 3, "kinetic_energy_and_motion": "O 79%; turns PO₄ groups"}, {"frequency_cm-1": 170, "symmetry": "A", "area_percent_of_strongest": 4, "kinetic_energy_and_motion": "O 85%"}, {"frequency_cm-1": 181, "symmetry": "A", "area_percent_of_strongest": 1, "kinetic_energy_and_motion": "O 55%, Nb 25%"}, {"frequency_cm-1": 181, "symmetry": "E", "area_percent_of_strongest": "<1", "kinetic_energy_and_motion": "O 68%, Nb 20%"}, {"frequency_cm-1": 201, "symmetry": "A", "area_percent_of_strongest": "<1", "kinetic_energy_and_motion": "O 86%; turns PO₄ groups"}, {"frequency_cm-1": 209, "symmetry": "E", "area_percent_of_strongest": "<1", "kinetic_energy_and_motion": "O 71%"}, {"frequency_cm-1": 222, "symmetry": "E", "area_percent_of_strongest": "<1", "kinetic_energy_and_motion": "O 66%, Nb 22%"}, {"frequency_cm-1": 227, "symmetry": "A", "area_percent_of_strongest": "<1", "kinetic_energy_and_motion": "O 80%"}, {"frequency_cm-1": 243, "symmetry": "A", "area_percent_of_strongest": "<1", "kinetic_energy_and_motion": "O 50%, Nb 48%"}, {"frequency_cm-1": 247, "symmetry": "E", "area_percent_of_strongest": 2, "kinetic_energy_and_motion": "O 66%, Nb 23%"}, {"frequency_cm-1": 267, "symmetry": "E", "area_percent_of_strongest": 1, "kinetic_energy_and_motion": "O 66%, Nb 21%; shifts PO₄ groups"}, {"frequency_cm-1": 276, "symmetry": "A", "area_percent_of_strongest": 9, "kinetic_energy_and_motion": "O 79%"}, {"frequency_cm-1": 280, "symmetry": "A", "area_percent_of_strongest": "<1", "kinetic_energy_and_motion": "O 60%, Nb 37%"}, {"frequency_cm-1": 290, "symmetry": "E", "area_percent_of_strongest": 2, "kinetic_energy_and_motion": "O 87%; turns PO₄ groups"}, {"frequency_cm-1": 306, "symmetry": "E", "area_percent_of_strongest": 3, "kinetic_energy_and_motion": "O 83%"}, {"frequency_cm-1": 318, "symmetry": "A", "area_percent_of_strongest": 6, "kinetic_energy_and_motion": "O 75%, Nb 18%"}, {"frequency_cm-1": 326, "symmetry": "E", "area_percent_of_strongest": 2, "kinetic_energy_and_motion": "O 73%, Nb 23%"}, {"frequency_cm-1": 336, "symmetry": "A", "area_percent_of_strongest": "<1", "kinetic_energy_and_motion": "O 80%"}, {"frequency_cm-1": 341, "symmetry": "E", "area_percent_of_strongest": 1, "kinetic_energy_and_motion": "O 74%, Nb 20%"}, {"frequency_cm-1": 360, "symmetry": "A", "area_percent_of_strongest": 8, "kinetic_energy_and_motion": "O 86%"}, {"frequency_cm-1": 377, "symmetry": "E", "area_percent_of_strongest": "<1", "kinetic_energy_and_motion": "O 94%; bends PO₄ groups"}, {"frequency_cm-1": 396, "symmetry": "E", "area_percent_of_strongest": "<1", "kinetic_energy_and_motion": "O 94%; bends PO₄ groups"}, {"frequency_cm-1": 415, "symmetry": "E", "area_percent_of_strongest": 2, "kinetic_energy_and_motion": "O 93%; bends PO₄ groups"}, {"frequency_cm-1": 416, "symmetry": "A", "area_percent_of_strongest": "<1", "kinetic_energy_and_motion": "O 96%; bends PO₄ groups"}, {"frequency_cm-1": 423, "symmetry": "A", "area_percent_of_strongest": "<1", "kinetic_energy_and_motion": "O 97%; bends PO₄ groups"}, {"frequency_cm-1": 427, "symmetry": "E", "area_percent_of_strongest": 4, "kinetic_energy_and_motion": "O 94%; bends PO₄ groups"}, {"frequency_cm-1": 436, "symmetry": "A", "area_percent_of_strongest": "<1", "kinetic_energy_and_motion": "O 86%; bends PO₄ groups"}, {"frequency_cm-1": 456, "symmetry": "A", "area_percent_of_strongest": "<1", "kinetic_energy_and_motion": "O 85%; bends PO₄ groups"}, {"frequency_cm-1": 537, "symmetry": "E", "area_percent_of_strongest": "<1", "kinetic_energy_and_motion": "O 61%, P 37%; bends PO₄ groups"}, {"frequency_cm-1": 547, "symmetry": "A", "area_percent_of_strongest": "<1", "kinetic_energy_and_motion": "O 62%, P 33%; bends PO₄ groups"}, {"frequency_cm-1": 554, "symmetry": "A", "area_percent_of_strongest": 2, "kinetic_energy_and_motion": "O 66%, P 33%; bends PO₄ groups"}, {"frequency_cm-1": 559, "symmetry": "E", "area_percent_of_strongest": "<1", "kinetic_energy_and_motion": "O 58%, P 40%; bends PO₄ groups"}, {"frequency_cm-1": 570, "symmetry": "E", "area_percent_of_strongest": "<1", "kinetic_energy_and_motion": "O 64%, P 33%; bends PO₄ groups"}, {"frequency_cm-1": 583, "symmetry": "A", "area_percent_of_strongest": 1, "kinetic_energy_and_motion": "O 61%, P 38%; bends PO₄ groups"}, {"frequency_cm-1": 592, "symmetry": "E", "area_percent_of_strongest": "<1", "kinetic_energy_and_motion": "O 57%, P 33%; bends PO₄ groups"}, {"frequency_cm-1": 602, "symmetry": "A", "area_percent_of_strongest": 1, "kinetic_energy_and_motion": "O 56%, P 35%; bends PO₄ groups"}, {"frequency_cm-1": 619, "symmetry": "A", "area_percent_of_strongest": "<1", "kinetic_energy_and_motion": "O 59%, P 41%; bends PO₄ groups"}, {"frequency_cm-1": 621, "symmetry": "E", "area_percent_of_strongest": "<1", "kinetic_energy_and_motion": "O 60%, P 35%; bends PO₄ groups"}, {"frequency_cm-1": 647, "symmetry": "E", "area_percent_of_strongest": "<1", "kinetic_energy_and_motion": "O 60%, P 31%; bends PO₄ groups"}, {"frequency_cm-1": 658, "symmetry": "A", "area_percent_of_strongest": "<1", "kinetic_energy_and_motion": "O 62%, P 29%; bends PO₄ groups"}, {"frequency_cm-1": 894, "symmetry": "E", "area_percent_of_strongest": 4, "kinetic_energy_and_motion": "O 64%, P 36%; stretches P–O antisymmetrically"}, {"frequency_cm-1": 908, "symmetry": "A", "area_percent_of_strongest": "<1", "kinetic_energy_and_motion": "O 63%, P 37%; stretches P–O antisymmetrically"}, {"frequency_cm-1": 918, "symmetry": "E", "area_percent_of_strongest": "<1", "kinetic_energy_and_motion": "O 66%, P 33%; stretches P–O antisymmetrically"}, {"frequency_cm-1": 933, "symmetry": "A", "area_percent_of_strongest": "<1", "kinetic_energy_and_motion": "O 62%, P 38%; stretches P–O antisymmetrically"}, {"frequency_cm-1": 937, "symmetry": "E", "area_percent_of_strongest": 4, "kinetic_energy_and_motion": "O 67%, P 33%; stretches P–O antisymmetrically"}, {"frequency_cm-1": 953, "symmetry": "E", "area_percent_of_strongest": 4, "kinetic_energy_and_motion": "O 69%, P 31%; stretches P–O antisymmetrically"}, {"frequency_cm-1": 1023, "symmetry": "E", "area_percent_of_strongest": "<1", "kinetic_energy_and_motion": "O 90%; stretches P–O"}, {"frequency_cm-1": 1031, "symmetry": "A", "area_percent_of_strongest": "<1", "kinetic_energy_and_motion": "O 91%; stretches P–O"}, {"frequency_cm-1": 1056, "symmetry": "E", "area_percent_of_strongest": 1, "kinetic_energy_and_motion": "O 94%; stretches P–O"}, {"frequency_cm-1": 1080, "symmetry": "A", "area_percent_of_strongest": "<1", "kinetic_energy_and_motion": "O 94%; stretches P–O"}, {"frequency_cm-1": 1095, "symmetry": "E", "area_percent_of_strongest": 2, "kinetic_energy_and_motion": "O 64%, P 36%; stretches P–O antisymmetrically"}, {"frequency_cm-1": 1109, "symmetry": "A", "area_percent_of_strongest": "<1", "kinetic_energy_and_motion": "O 66%, P 33%; stretches P–O antisymmetrically"}, {"frequency_cm-1": 1150, "symmetry": "E", "area_percent_of_strongest": 5, "kinetic_energy_and_motion": "O 61%, P 39%; stretches P–O antisymmetrically"}, {"frequency_cm-1": 1181, "symmetry": "A", "area_percent_of_strongest": 1, "kinetic_energy_and_motion": "O 70%, P 30%; stretches P–O antisymmetrically"}, {"frequency_cm-1": 1193, "symmetry": "A", "area_percent_of_strongest": 2, "kinetic_energy_and_motion": "O 73%, P 27%; stretches P–O antisymmetrically"}, {"frequency_cm-1": 1234, "symmetry": "A", "area_percent_of_strongest": 100, "kinetic_energy_and_motion": "O 62%, P 38%; stretches P–O antisymmetrically"}], "optical_modes_by_where_symmetry_allows_them": {"Raman and infrared": "33A + 33E"}, "mean_electronic_permittivity": 3.53}, "ground_state": {"method": "r²SCAN", "program": "dft", "energy_above_hull_meV_per_atom": 0, "magnetic_order": "none"}, "notes_on_the_results": {"notes": ["In the vibration at 1234 cm⁻¹, with the largest move of an atom taken as 0.1 Å, the first-order changes of length include −0.08 to +0.17 Å for P–O (1.49 to 1.56 Å long, and changing most at 1.49), +0.01 to +0.05 Å for Nb–O (1.94 to 2.01 Å long, and changing most at 1.95) and −0.08 to −0.06 Å for Sb–O (2.19 to 2.30 Å long, and changing most at 2.30).", "For the three strongest lines, the sites with at least 15% of the kinetic energy are: O4 (30%) and P2 (26%) in the A line at 1234 cm⁻¹; O4 (38%) and O3 (35%) in the A line at 79 cm⁻¹; O8 (39%) in the A line at 276 cm⁻¹. An element's sites are numbered in the structure's order.", "With a least direct gap of only 1.98 eV in r²SCAN, the Raman strengths are rough, and in our test a gap of 1.2 eV gave ZnO the wrong strongest line. They grow fast as a gap narrows, so any error in the gap shows in them, and a laser of 2.33 eV that is near the real gap, or above it, gives other strengths, by resonance."]}, "run_times": {"this_property": ["r²SCAN DFPT Γ-point phonons, permittivity and Born charges with their ground state (34 atoms, 3×3×3 k-mesh, further k-points of its own for the field's response): 97 s on 16 vCPUs (AMD EPYC).", "r²SCAN DFPT Raman tensors and χ⁽²⁾ with their ground state (34 atoms, 3×3×3 k-mesh, further k-points of its own for the field's response): 3.2 min on 16 vCPUs (AMD EPYC).", "Together these used 77 vCPU-minutes."]}}